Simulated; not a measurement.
{"formula": "Hg2Nb2O7", "space_group": "Fd-3m", "property": "spin–orbit splittings at the band edges", "method": {"name": "r²SCAN with spin–orbit coupling", "program": "dft", "known_error": "In our tests on 11 semiconductors with no atom heavier than tellurium, r²SCAN's split-off energies were typically 5% under the measured ones (in Carrier and Wei, arXiv:cond-mat/0403409), while its gaps are usually too narrow, and its spin splittings have had only one test against measurement (Sakano et al., arXiv:1205.3005)."}, "notes": ["The bands, and so the gap, were made self-consistent with spin–orbit coupling, with no atom moved.", "The crystal has an inversion, which with time reversal keeps every level twofold, so no band's spins are split."], "structure": {"origin_choice": 2, "cell": {"a": 10.483}, "sites": [["Hg", "16c", 0, 0, 0], ["Nb", "16d", 0.5, 0.5, 0.5], ["O", "8a", 0.125, 0.125, 0.125], ["O", "48f", 0.4351, 0.125, 0.125]], "relaxed_in": "r²SCAN", "starting_structure": "a calculated one from the Materials Project"}, "values": {"r²SCAN_gap_without_the_coupling_eV": 1.04, "r²SCAN_gap_with_the_coupling_eV": 0.96, "valence_top_at": "L", "conduction_bottom_at": "Γ", "valence_spin_splitting_meV": 0, "valence_spin_splitting_coefficient_α_eV_Å": 0, "conduction_spin_splitting_meV": 0, "conduction_spin_splitting_coefficient_α_eV_Å": 0}, "measured": ["Measured: band gap 1.8 eV (n-type electrode).", "Measured: band gap 1.8 eV."], "ground_state": {"method": "r²SCAN", "program": "dft", "energy_above_hull_meV_per_atom": 0, "magnetic_order": "none"}, "notes_on_the_results": {"notes": ["Without the coupling, neither edge is a threefold level that lies clear of the other bands, so no split-off energy is given.", "The remaining notes are on the crystal's structure and ground state.", "At its size, the gap in r²SCAN is typically 20 to 40% too narrow, by our tests, and can be under half the real one."]}, "run_times": {"this_property": ["r²SCAN+SOC single point with band energies (22 atoms, 3×3×3 k-mesh, with a search for the band edges over many further k-points): 15 s on 16 vCPUs (Intel Xeon)."]}}